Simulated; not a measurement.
{"formula": "HfPd3Al2", "space_group": "P-3m1", "property": "optical response and colour of a metal", "method": {"name": "r²SCAN", "program": "dft", "known_error": "In our tests on 21 metals, its reflectance near 633 nm missed the measured one by 4 percentage points in the median, but by 19 to 28 in copper, TiN and AuAl₂, and in an earlier test by 38 in VN."}, "notes": ["The spectrum is that of independent particles, without local fields or spin–orbit coupling. The free electrons' damping isn't calculated, but taken as 0.1 eV. The transitions between bands are smeared by 0.1 eV, and their lifetimes, which would smooth peaks and dips, are left out.", "A reflectance is a flat surface's at normal incidence, and the colour is that of its mirror reflection in daylight. They and ε are means over polarisations. The film is free-standing and has that mean ε, and the sunlight is AM1.5G. The sphere is far smaller than the wavelength, and a value for a range is a mean over photon energy.", "The lowest plasmon is taken as the first energy at which ε₁ rises through zero with an ε₂ under 2, or under 5 if that zero is sharp. The strongest peak of energy loss can lie far higher. Over 8 eV ε₁ often grazes zero, so the plasmon can be many eV wide, and another zero could have counted. Its energy hasn't been tested against measurement."], "values": {"unscreened_plasma_energy_of_free_electrons_eV": 4.26, "least_unscreened_plasma_energy_over_polarisations_eV": 3.8, "polarisation_of_plasmon_and_onset": "across c", "lowest_plasmon_eV": 15.6, "interband_onset_eV": null, "reflectance_percent": {"450 nm": 37, "550 nm": 48, "633 nm": 50, "650 nm": 51}, "permittivity_at_633_nm": {"ε1": -2.6, "ε2": 13}, "interband_ε2": {"0.5 eV": 74, "0.75 eV": 41, "1 eV": 24, "1.25 eV": 22, "1.5 eV": 19, "2 eV": 13, "3 eV": 9.4, "5 eV": 8.6}, "plasmonic_quality_−ε1/ε2_at_633_nm": 0.2, "colour_CIELAB": {"L*": 75, "a*": -1, "b*": 11, "C*": 11}, "sunlight_absorbed_by_an_opaque_piece_percent": 42, "daylight_through_a_10_nm_film_percent": 38, "width_of_hyperbolic_range_eV": 0.0, "absorption_of_a_small_sphere_in_water_um2_per_um3": {"400 to 700 nm": 22, "700 to 1350 nm": 6.8}, "mean_interband_ε2_from_800_to_2500_nm": 32}, "structure": {"cell": {"a": 4.45, "c": 10.939}, "sites": [["Hf", "2d", "1/3", "2/3", 0.1702], ["Pd", "2c", 0, 0, 0.2662], ["Pd", "2d", "1/3", "2/3", 0.423], ["Pd", "2d", "1/3", "2/3", 0.9168], ["Al", "1a", 0, 0, 0], ["Al", "1b", 0, 0, 0.5], ["Al", "2d", "1/3", "2/3", 0.6628]], "relaxed_in": "r²SCAN", "starting_structure": "a calculated one from the Alexandria database"}, "ground_state": {"method": "r²SCAN", "program": "dft", "energy_above_hull_meV_per_atom": 35, "magnetic_order": "none"}, "notes_on_the_results": {"notes": ["The free electrons' plasma energy is 4.26 eV (4.5 across c and 3.8 along c). The plasmon is given for light polarised across c, where the crystal conducts best. That polarisation's ε₁ first rises through zero at 2.05 eV, but with an ε₂ of 11 that is too damped to count as a plasmon. The lowest zero that is sharp, or has little loss, is the plasmon at 15.60 eV.", "Up to 8 eV, the mean ε₂ of the transitions between bands has a local peak of 12 at 4.0 eV. For light polarised across c, the ε₂ of the transitions between bands is already over 1 at 0.3 eV, the lowest energy that is looked at, so no onset is given. A clear window, in which it stays under 1 just above the plasmon, is looked for only where the plasmon lies under 5 eV.", "At 633 nm, by axis, ε is −0.54 + 11i across c and −6.8 + 17i along c. Depending on the polarisation, it reflects 45% across c and 60% along c, a contrast of 15 points.", "The absorption of a small sphere of it in water has no strong, clear peak between 0.5 and 5 eV, but rises to 47 μm² per μm³ by 5 eV. The sphere's plasmon needs ε₁ near −3.5 and a small ε₂.", "From 2.06 eV to 2.65 eV, ε₁ is negative for one polarisation and positive for another, and that is the widest of several such stretches. But to count as hyperbolic it has to be larger in size than ε₂ in both, and no such range is 0.05 eV wide. Within that stretch it comes nearest at 2.40 eV, where ε is 2.4 + 12i across c and −4.5 + 7.2i along c."]}, "run_times": {"this_property": ["r²SCAN single point with independent-particle optics (12 atoms, 400 k-points, 185 bands, k·p interpolation between the k-points): 3.3 min on 4 vCPUs (Intel Xeon)."]}}